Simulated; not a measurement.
{"formula": "TaW7", "space_group": "Im-3m", "property": "vacancy", "of": {"defect": "W vacancy", "site": ["W", "8c", 0.25, 0.25, 0.25], "charge": 0}, "method": {"name": "r²SCAN supercell, relaxed in a fixed cell", "program": "dft", "known_error": "In 25 pure metals the vacancy's energy was 0.3 eV from the measured one on average and up to 1.1 eV off; no alloy or metallic compound was checked, and of magnetic compounds only two oxides, whose O vacancies were 0.3 and 0.9 eV too high."}, "notes": ["It is in a supercell of 64 atoms that repeats every 11.0 Å.", "An element's sites are numbered in the order in which the structure lists them.", "The values leave out spin–orbit coupling."], "caution": "Some of these results are doubtful; see the notes after them.", "values": {"formation_energy_with_its_atom_put_in_its_element_eV": 4.09, "the_same_with_no_atom_moved_eV": 4.25, "element_as": "bcc W (space group Im-3m)", "change_of_net_moment_muB": 0.0}, "structure": {"cell": {"a": 6.361}, "sites": [["Ta", "2a", 0, 0, 0], ["W", "6b", 0, 0.5, 0.5], ["W", "8c", 0.25, 0.25, 0.25]], "relaxed_in": "r²SCAN", "starting_structure": "an ordered model of a disordered alloy, made by putting other elements into a structure from the Materials Project or the Crystallography Open Database and relaxing it with the learned potential PET-OMat"}, "ground_state": {"method": "r²SCAN", "program": "dft", "energy_above_hull_meV_per_atom": 2, "magnetic_order": "none"}, "notes_on_the_results": {"notes": ["Of the sites that DFT relaxed, the cheapest is W2.", "Relaxing moves the nearest atoms: 2 Ta by 0.08 Å inwards on average; 12 W by 0.02 Å inwards on average.", "The final run's finer k-points raised the vacancy's energy by 0.11 eV, which is included. A learned potential (PET-OMat) gave DFT its first guesses, and found no other low minimum by pushing the atoms around this vacancy. Also relaxed: W1, 0.50 eV higher (its largest move is W's 0.03 Å). That comparison is only on the relaxation's coarser k-points.", "The crystal lies above a mixture that has elemental W, so W's chemical potential in it may be above the element's, which would raise the energy by as much."]}, "run_times": {"this_property": ["The learned potential PET-OMat, relaxations of a supercell with a vacancy (63 atoms, 2 defect positions): 40 s on 16 vCPUs (AMD EPYC).", "r²SCAN relaxation in a fixed cell, 3 runs (3×3×3 k-mesh, 4 steps): from 27 s (63 atoms) to 30 s (64 atoms) on 16 vCPUs (AMD EPYC), summing to 84 s.", "r²SCAN single point, 7 runs (63 atoms): from 23 s (3×3×3 k-mesh) to 98 s (6×6×6 k-mesh) on 16 vCPUs (AMD EPYC), summing to 5.4 min.", "r²SCAN single point, 2 runs (8 atoms): 6 s (6×6×6 k-mesh) and 11 s (12×12×12 k-mesh) on 4 vCPUs (AMD EPYC).", "Together these used 2.0 vCPU-hours.", "Its runs, timed or not, include those on the perfect crystal, but not any shared ones behind its element's energy."]}}